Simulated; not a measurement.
{"step": "Co(iPr-amd)2* → Co(iPr-amd)* + iPr-amd*", "covered_by": "CH3*, 6 in the cell, or 4.0 a nm²", "abbreviations": {"iPr-amd": "N,N'-diisopropylacetamidinate, C8H17N2"}, "face": "CoSi₂(111)", "about": "Part of a network of reactions for the thermal atomic layer deposition of CoSi2 on itself. The slab was cut from the crystal at rev-vdW-DF2's lattice (a = 5.349 Å), and is 10.7 Å thick, with its lowest 50% of atoms held and Si outermost. In rev-vdW-DF2 it had the lowest surface energy of 18 endings of 9 low-index faces that aren't polar, each in its smallest cell, at chemical potentials midway between those of the film's equilibria with its two neighbouring solids. In rev-vdW-DF2's tests of this slab with Cl, CO and an adatom, a finer k-mesh than the energies' moved an energy of adsorption by up to 0.02 eV (1.6%), a wider cell (where the site was the same) by 0.01 eV (1.2%), and more held layers by 0.09 eV (7.5%), where the percentages are of those energies' mean size.", "method": "Plane-wave PAW DFT in our DFT code. rev-vdW-DF2 made the structures and vibrations, from starts that learned potentials proposed, and r²SCAN+rVV10, optB88-vdW and RPBE are single points on those structures. optB88-vdW is close kin to rev-vdW-DF2, so their agreement shows little. RPBE has no dispersion, so it binds large fragments too weakly, to the slab and to each other. A star marks what is adsorbed. Energies are electronic, with no zero-point energy unless they say so. PET-MAD ran with D3 dispersion. The slab is Co48Si96, with its lowest 72 atoms held, in a cell of 1.49 nm² by 30 Å, with a dipole correction. Its k-mesh is 2×2 shifted for structures and 3×3 shifted for energies, which are extrapolated from a Gaussian smearing of 0.2 eV. Each energy had a search for lower electronic states. rev-vdW-DF2's also tested for a magnet, and the other methods have spin only where it found one. In a bond or a structure the slab's atoms are marked (s) and the layer's (l), and z is from the slab's highest atom under the layer alone. Atoms count as bonded within 1.22 times the sum of their covalent radii plus 0.1 Å, and hollows of different stacking aren't told apart. Wavenumbers are with the slab held still, so by the reduced mass the stretch of a bond to one of its atoms is too low, by up to about half where that atom is much the lighter. The layer is held still too, so the stretch of a heavy atom's bond to one of its light atoms can be several times too low. The layer's copies are spectators, and whatever the equation names is added to them. Every structure has that same count, which stay whole on the slab but are arranged anew, and its energy is taken against the layer alone, as its own search arranged it, which needn't be the lowest way. What is added can squeeze the spectators into the rest of a small cell, which can cost more than on a wide face at this coverage. Only a metal atom that is added, bare or in a complex, may bond to spectators, and not if one of its ligands is their like. Any other bond to one counts as another species, and so as another step. Whether such a layer would form, or last at a process's temperature, isn't tested here. Each reactant and product is at its lowest found, in a cell of its own with the whole layer. But Co(iPr-amd)2* was sought by landing the free molecule, so a lower form may lie behind a barrier. A path may pass through such a form, and the values still count from the given one.", "the_layer_alone_in_rev-vdW-DF2": {"copies_by_their_bonds": {"C to 1 Si": 6}}, "search": "The learned potential PET-MAD began 64 scans, tried tops in 176 further arrangements of the spectators, and refined the lowest. A further search put DFT's top on the clean face among the spectators. DFT tried only the lowest few paths, and a lower one may exist. Moves between sites, of the spectators too, are taken to be faster than the step.", "known_errors": ["Against 15 barriers of small molecules on Ru, Rh, Ir and NiAl, derived from measurements (three are those of functionals that match molecular beams, one of them RPBE), the mean absolute error was 0.41 eV (46% of the mean size) in rev-vdW-DF2, 0.50 (55%) in r²SCAN+rVV10, 0.35 (39%) in optB88-vdW and 0.16 (18%) in RPBE. On average rev-vdW-DF2 put the 7 from the gas 0.56 eV (77%) too low, the 5 splittings on the surface 0.29 eV (31%) too low and the 3 recombinations 0.28 eV (22%) too high. In rev-vdW-DF2, 29 differences between them of over 0.2 eV (0.87 on average) were 58% off, and 86% had the right sign. So rev-vdW-DF2 missed our pass mark (0.2 eV and 25%, with differences under 50% off and 85% right in sign). RPBE met it. Trends between faces are barely tested. No measured case had a halogen, a precursor or a large ligand, or was on Mo or a silicide.", "In all 26 whole reactions that were checked against tabulated enthalpies (of metal halides, carbonyls and RuO₄), all four methods put the way from the gaseous precursor to the film too far uphill, by a mean 1.6 to 1.9 eV a molecule (47% to 57% of the mean size). Their spread doesn't show this error, and how it's shared among the steps is unknown.", "That check is of clean faces. Among spectators only two values were checked, water's binding among O on Ru and CO's barrier to burning among O on Rh (with 0.44 of a layer, against the measured 0.5), and the mean absolute error was 0.18 eV (20% of the mean size) in rev-vdW-DF2, 0.33 (37%) in r²SCAN+rVV10, 0.18 (21%) in optB88-vdW and 0.27 (30%) in RPBE. These are too few for a pass.", "A lower arrangement may exist. A fragment that is no step's reactant has seldom had such a start.", "Of 161 random states and tops on covered faces, a search twice as long from another seed found one lower by over 0.1 eV for 29 (18%), by 1.12 eV at most, and only a higher one for 25. It found one for 1 of the 2 that had none.", "In 14 random cases with no spin in the narrower cells, VASP's r²SCAN+rVV10 gave the saddles' heights over their two ends within 0.008 eV of this program's on average (1.0% of their mean size), and 0.04 eV at worst."], "outcome": "The top is a saddle that was converged on DFT's forces, with a negative curvature along its mode. DFT relaxations from its two sides gave the structures before and after it. Those could stop at 0.05 eV/Å, so either may be a shelf and no true minimum. It's the highest point of a path of several stages, not all of which DFT followed.", "top_above_the_reactants_eV": {"covered": {"rev-vdW-DF2": 1.68, "r²SCAN+rVV10": 1.16, "optB88-vdW": 1.86, "RPBE": 4.27, "range": "3.11 eV, 139% of their mean size (0.70 eV without RPBE)"}}, "top_above_the_free_molecule_eV": {"covered": {"rev-vdW-DF2": 0.37, "r²SCAN+rVV10": 0.22, "optB88-vdW": 0.15, "RPBE": 4.87, "range": "4.72 eV, 337% of their mean size (0.22 eV without RPBE)", "signs": "agree"}}, "rates": {"about": "By transition-state theory, at kT/h over the highest in free energy of the top and the two sides, with no tunnelling, diffusion or count of equivalent paths. Where two fragments meet, a constant is per site, and is to be multiplied by both coverages. The adsorbate's atoms vibrate harmonically on a rigid slab, with imaginary modes and those under 50 cm⁻¹ raised to that, which understates the entropy of what is loosely bound. They leave out the layer's own vibrations and the entropy of its arrangements. The products apart have no energy here, so no rise to them is counted.", "°C": [200, 300, 400], "forward": {"rev-vdW-DF2_zero_point_change_to_the_top_eV": 0.05, "rev-vdW-DF2_prefactor_over_the_top_at_300_°C_per_s": "7.4e+08", "log10_rate_constant_per_s": {"rev-vdW-DF2": [-9.5, -6.4, -4.2], "r²SCAN+rVV10": [-3.9, -1.8, -0.3], "optB88-vdW": [-11.4, -8.0, -5.5], "RPBE": [-37.1, -29.1, -23.6], "range": [33.2, 27.3, 23.3], "range_without_RPBE": [7.5, 6.2, 5.2]}}, "from_the_gas": {"about": "Of an ideal gas that is trapped at every collision, and then either leaves or takes this step, on 15 sites a nm². It assumes a free way to where the path begins, which may be a ready hole in the layer, so the real chance may be orders of magnitude lower.", "collisions_per_site_and_s_at_10_Pa": [4400.0, 4000.0, 3700.0], "log10_chance_per_collision_if_the_way_in_is_free": {"rev-vdW-DF2": [-15.6, -14.7, -14.0], "r²SCAN+rVV10": [-14.0, -13.4, -12.9], "optB88-vdW": [-13.2, -12.7, -12.4], "RPBE": [-63.5, -54.3, -47.7], "range": [50.3, 41.6, 35.3], "range_without_RPBE": [2.4, 2.0, 1.6]}}}, "in_rev-vdW-DF2": {"apart": {"Co(iPr-amd)2*": "it lies clear of the slab"}, "along_the_path": {"before": {"eV_against_the_top_on_the_structures_mesh": -0.39, "parting_Co1–N18_Å": 1.97, "bonded": "Co to 1 Si; N to 1 Si"}, "top": {"eV_against_the_top_on_the_structures_mesh": 0.0, "parting_Co1–N18_Å": 2.78, "bonded": "Co to 1 Co and 1 Si; N to 1 Si"}, "after": {"eV_against_the_top_on_the_structures_mesh": -0.46, "parting_Co1–N18_Å": 3.28, "bonded": "Co to 2 Co and 3 Si; N to 1 Si (×2)"}}, "at_the_top": {"bonds_to_the_slab_Å": {"Co1–Si(s)": [2.19], "Co1–Co(s)": [2.61], "N7–Si(s)": [1.88]}, "own_bonds_Å": {"C2–C6": 1.53, "C6–N7": 1.39, "N7–C8": 1.49, "C8–C10": 1.55, "C8–C14": 1.54, "C6–N18": 1.31, "N18–C19": 1.49, "C19–C21": 1.53, "C19–C25": 1.53, "C29–C33": 1.51, "Co1–N34": 2.04, "C33–N34": 1.33, "N34–C35": 1.46, "C35–C37": 1.52, "C35–C41": 1.54, "Co1–N45": 1.98, "C33–N45": 1.34, "N45–C46": 1.46, "C46–C48": 1.54, "C46–C52": 1.53}, "bader_charge_e": -0.7, "bader_charges_e": {"Co1": 0.5, "C2": 0.0, "C6": 0.97, "N7": -1.33, "C8": 0.3, "C10": -0.01, "C14": 0.02, "N18": -1.06, "C19": 0.34, "C21": 0.01, "C25": 0.03, "C29": 0.01, "C33": 1.01, "N34": -1.12, "C35": 0.39, "C37": 0.01, "C41": 0.03, "N45": -1.11, "C46": 0.37, "C48": 0.02, "C52": 0.01}, "work_function_eV": {"the_layer_alone": 4.39, "with_it": 3.54}, "moment_of_the_cell_μB": 1.3, "wavenumbers_cm-1": "30i 53 63 72 78 82 93 107 108 113 120 131 135 138 144 155 170 178 180 186 196 197 205 210 217 237 245 251 256 263 270 290 296 299 307 325 335 366 389 391 400 403 419 435 439 449 464 477 496 533 536 555 582 662 680 764 777 781 809 850 861 889 898 906 912 914 916 921 924 936 956 971 985 999 1002 1003 1044 1085 1089 1098 1107 1108 1113 1127 1134 1137 1152 1160 1172 1224 1282 1295 1301 1306 1311 1314 1331 1334 1337 1339 1344 1349 1353 1356 1358 1363 1369 1395 1404 1416 1420 1423 1425 1426 1428 1432 1434 1436 1438 1440 1445 1447 1450 1453 1454 1457 1465 1470 1474 1481 1486 2798 2829 2858 2913 2917 2925 2930 2942 2944 2948 2951 2951 2953 2962 2985 2991 2998 3001 3003 3003 3011 3013 3016 3021 3022 3026 3030 3034 3050 3051 3051 3080 3110 3178", "to_the_nearest_spectators_Å": ["H15–H(l) 2.17", "C6–H(l) 2.18", "H55–H(l) 2.22"]}}, "notes": ["Each method takes the free molecule at its own lowest spin, with 1 unpaired electron in rev-vdW-DF2, but 3 in r²SCAN+rVV10 and 3 in RPBE. On the surface they all began from rev-vdW-DF2's spin, so one that favours another may bind it too weakly, by up to several tenths of an eV.", "Co(iPr-amd)2* is bound differently on the clean face (Co to 1 Co and 1 Si; N to 1 Si (×2)), so the two faces' values are of unlike states.", "In RPBE the reactant lies above the free molecule at this structure, so barriers and rates from that state mean little there."], "doubts": ["Some of these results are doubtful; see the notes after them."], "notes_on_the_results": {"doubts": ["The top, with the layer, moves an atom of the slab by about 0.87 Å, so it doesn't simply lie on the face as that was cut.", "The top had the program's warning on its electronic state: unconfirmed state."]}, "run_times": ["a search for a fragment's layers with the learned potential PET-MAD (224 atoms): 6,232 s on 16 vCPUs (AMD EPYC).", "anneals by molecular dynamics, and relaxations with a learned potential, and not DFT (168 atoms): 100 s on one shared H100.", "relaxations with a learned potential, and not DFT (168 atoms): 1 s on one shared H100.", "rev-vdW-DF2 relaxation of a slab in our DFT code, 5 runs (168 atoms): 196 to 982 s each on 16 vCPUs (AMD EPYC, Intel Xeon).", "rev-vdW-DF2 single point on a slab in our DFT code, with a search for lower electronic states, 3 runs (168 atoms): 64 to 915 s each on 16 vCPUs (AMD EPYC, Intel Xeon).", "a search for a fragment's poses with the learned potential PET-MAD (199 atoms): 2,814 s on 16 vCPUs (AMD EPYC).", "a search for a step's saddles with the learned potential PET-MAD, 3 runs (199 to 223 atoms): 3,146 to 12,518 s each on 16 vCPUs (Intel Xeon).", "a search for a fragment's poses among spectators with the learned potential PET-MAD (223 atoms): 1,508 s on 16 vCPUs (AMD EPYC).", "rev-vdW-DF2 search for a saddle and its ends in our DFT code, with the learned potential PET-MAD choosing the steps (223 atoms): 4,722 s on 16 vCPUs (AMD EPYC).", "r²SCAN+rVV10 single point on a slab in our DFT code, with a search for lower electronic states (168 atoms): 525 s on 16 vCPUs (Intel Xeon).", "optB88-vdW single point on a slab in our DFT code, with a search for lower electronic states (168 atoms): 92 s on 16 vCPUs (AMD EPYC).", "RPBE single point on a slab in our DFT code, with a search for lower electronic states (168 atoms): 70 s on 16 vCPUs (AMD EPYC).", "rev-vdW-DF2 single point on a slab in our DFT code, with a search for lower electronic states (223 atoms): 379 s on 32 vCPUs (AMD EPYC).", "r²SCAN+rVV10 single point on a slab in our DFT code, with a search for lower electronic states (223 atoms): 1,016 s on 32 vCPUs (Intel Xeon).", "optB88-vdW single point on a slab in our DFT code, with a search for lower electronic states (223 atoms): 719 s on 32 vCPUs (AMD EPYC).", "RPBE single point on a slab in our DFT code, with a search for lower electronic states (223 atoms): 355 s on 32 vCPUs (AMD EPYC).", "rev-vdW-DF2 force constants of an adsorbate by finite differences in our DFT code, 10 runs (223 atoms): 1,370 to 6,104 s each on 16 vCPUs (AMD EPYC, Intel Xeon)."]}